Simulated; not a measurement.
{"formula": "Sr2NiPd4Sn3", "space_group": "P-4m2", "property": "plasma frequency and Fermi velocity", "method": {"name": "r²SCAN", "program": "The DFT code and BoltzTraP2 26.3.1", "known_error": "In our tests on 28 metals, its plasma frequencies missed the measured ones by 13% in the median and were mostly too high, most of all in the magnets Fe and FeSn, at 1.7 and 2.6 times the measured."}, "notes": ["BoltzTraP2 interpolated the bands from 4040 irreducible k-points. The sums over the Fermi surface are at 300 K, without spin–orbit coupling, averaged over magnetic domains. The plasma frequency is Drude's, unscreened. All electrons are taken to have one mean free path λ, which isn't calculated. Correlations that make electrons heavier are left out.", "These are the figures of the magnetic order that is given, and can change much with that order.", "The remaining notes are on the crystal's structure and ground state.", "r²SCAN can give a metal moments that are too large, or that the real one lacks, and can choose the wrong order."], "caution": "The crystal's structure or ground state is in some doubt; see the notes after the results.", "structure": {"cell": {"a": 4.519, "c": 10.788}, "sites": [["Sr", "2g", 0, 0.5, 0.2423], ["Ni", "1a", 0, 0, 0], ["Pd", "1c", 0.5, 0.5, 0.5], ["Pd", "1d", 0, 0, 0.5], ["Pd", "2g", 0, 0.5, 0.8753], ["Sn", "1b", 0.5, 0.5, 0], ["Sn", "2g", 0, 0.5, 0.6292]], "relaxed_in": "r²SCAN", "starting_structure": "a calculated one from the Alexandria database"}, "values": {"plasma_frequency_eV": 3.56, "rms_fermi_velocity_1e5_m_per_s": 4.53, "resistivity_times_mean_free_path_1e-16_ohm_m2": 19.0, "lowest_plasma_frequency_eV": 2.03, "highest_plasma_frequency_eV": 4.12, "resistivity_times_mean_free_path_along_best_axis_1e-16_ohm_m2": 14.5, "resistivity_times_mean_free_path_along_worst_axis_1e-16_ohm_m2": 50.4}, "ground_state": {"method": "r²SCAN", "program": "dft", "energy_above_hull_meV_per_atom": 90, "magnetic_order": "antiferromagnetic", "kind_of_order_is_decided_in_this_method": false}, "notes_on_the_results": {"notes": ["The plasma frequency is 4.12 eV in the ab plane and 2.03 along c, with a root mean square of 3.56. On their own k-mesh, these sums have 0.52 states per eV and atom at the Fermi level.", "The resistivity times λ is 14.5 × 10⁻¹⁶ Ω m² in the ab plane and 50.4 along c, with a harmonic mean of 19.0.", "The remaining notes are on the crystal's structure and ground state.", "The magnetic order is undecided, since the lowest states are too close to rank with confidence.", "In its magnetic order, a distortion strains the crystal by up to 0.4% and shifts atoms by up to 0.04 Å, which is averaged out in the structure that is given."]}, "run_times": {"this_property": ["r²SCAN single point with band energies, 28 runs (20 atoms, 256 k-points, spin-polarised): from 1.9 min (bands at 100 k-points) to 9.1 min (bands at 301 k-points) on 16 vCPUs, summing to 2.4 h.", "BoltzTraP2, band interpolation and Boltzmann transport, 5 runs (20 atoms, 26 bands): from 3 s (42 irreducible k-points) to 19 s (1,470 irreducible k-points) on 4 vCPUs (AMD EPYC), summing to 38 s.", "BoltzTraP2, band interpolation and Boltzmann transport (20 atoms, 26 bands, 4,040 irreducible k-points): 62 s on 32 vCPUs (AMD EPYC).", "Together these used 39 vCPU-hours."]}}